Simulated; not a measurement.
{"series": "Zn0.67Mg0.33O with 2n Li on cation sites and n anion vacancies, in a cell of 48 formula units, stress-free", "what_changes": "the number n", "about": "These values are gathered from the members' own records, and the series may have further members that aren't given here. A pair of members is compared in the methods that have both. The methods disagree on it if two put it in opposite orders, each by more than any stated margin, and it's otherwise too close to tell if one is within that margin. Signs are counted likewise. A percentage is null where the mean size is within the margin. Agreement between methods doesn't show that they're right.", "quantities": [{"quantity": "the rock salt phase's energy over the wurtzite phase's, in meV per formula unit", "methods_and_checks": ["DFT, from structures that the learned potential PET-MAD proposed. Each semilocal functional has its own relaxations, and any other method is a single point on those of r²SCAN+rVV10. Rock salt's cations are always quasi-random. The nearest checks against measurements follow, for r²SCAN+rVV10. The dopant's share past which rock salt is lower than wurtzite, against where it first appears in films: 33% off on 4 values (mark 25%). This missed our marks. It's 49% against 35 to 40% in AlScN, 37% against 58% in ZnMgO, and 19% against 30% in AlCrN."], "members": [{"member": "n = 0 (Zn32Mg16O48)", "r²SCAN+rVV10": 15.5, "r²SCAN": 65.0, "PBEsol": 72.9, "LDA": 50.8, "HSE06": 116.6}, {"member": "n = 1 (Zn30Mg16Li2O47)", "r²SCAN+rVV10": -14.7, "r²SCAN": 33.4, "PBEsol": 39.9, "LDA": 14.6, "HSE06": 87.4}, {"member": "n = 2 (Zn28Mg16Li4O46)", "r²SCAN+rVV10": -35.4, "r²SCAN": 10.5, "PBEsol": 15.0, "LDA": -11.2, "HSE06": 64.6}], "agreement": {"margin": 2.0, "all methods": {"on_each_member's_sign": {"agree": 1, "disagree": 2}, "on_each_pair's_order": {"agree": 3, "disagree": 0}}, "r²SCAN against r²SCAN+rVV10": {"on_each_member's_sign": {"agree": 1, "disagree": 2}, "on_each_pair's_order": {"agree": 3, "disagree": 0}, "mean_difference": 47.8, "mean_absolute_difference_as_percent_of_the_mean_size": 218.8, "mean_absolute_difference_in_changes_between_members_as_percent_of_their_mean_size": 7.1}, "PBEsol against r²SCAN+rVV10": {"on_each_member's_sign": {"agree": 1, "disagree": 2}, "on_each_pair's_order": {"agree": 3, "disagree": 0}, "mean_difference": 54.1, "mean_absolute_difference_as_percent_of_the_mean_size": 247.6, "mean_absolute_difference_in_changes_between_members_as_percent_of_their_mean_size": 13.8}, "LDA against r²SCAN+rVV10": {"on_each_member's_sign": {"agree": 2, "disagree": 1}, "on_each_pair's_order": {"agree": 3, "disagree": 0}, "mean_difference": 29.6, "mean_absolute_difference_as_percent_of_the_mean_size": 135.4, "mean_absolute_difference_in_changes_between_members_as_percent_of_their_mean_size": 21.8}, "HSE06 against r²SCAN+rVV10": {"on_each_member's_sign": {"agree": 1, "disagree": 2}, "on_each_pair's_order": {"agree": 3, "disagree": 0}, "mean_difference": 101.0, "mean_absolute_difference_as_percent_of_the_mean_size": 462.2, "mean_absolute_difference_in_changes_between_members_as_percent_of_their_mean_size": 4.1}}}, {"quantity": "the wurtzite phase's gap, in eV", "methods_and_checks": ["DFT, from structures that the learned potential PET-MAD proposed. Each semilocal functional has its own relaxations, and any other method is a single point on those of r²SCAN+rVV10. The gap counts a defect's level. The nearest checks against measurements follow. The HSE06 gap, against AlScN, AlBN, AlYN and ZnMgO films: 12% off on 13 values (mark 10%); the changes are 39% off; 7 of 8 go the right way. This missed our marks."], "members": [{"member": "n = 0 (Zn32Mg16O48)", "r²SCAN+rVV10": 2.03, "r²SCAN": 2.07, "PBEsol": 1.48, "LDA": 1.59, "HSE06": 3.34}, {"member": "n = 1 (Zn30Mg16Li2O47)", "r²SCAN+rVV10": 1.93, "r²SCAN": 1.99, "PBEsol": 1.46, "LDA": 1.55, "HSE06": 3.23}, {"member": "n = 2 (Zn28Mg16Li4O46)", "r²SCAN+rVV10": 1.96, "r²SCAN": 2.03, "PBEsol": 1.52, "LDA": 1.59, "HSE06": 3.26}], "agreement": {"margin": 0.03, "all methods": {"on_each_member's_sign": {"agree": 3, "disagree": 0}, "on_each_pair's_order": {"agree": 0, "disagree": 1, "too_close_to_tell": 2}}, "r²SCAN against r²SCAN+rVV10": {"on_each_member's_sign": {"agree": 3, "disagree": 0}, "on_each_pair's_order": {"agree": 2, "disagree": 0, "too_close_to_tell": 1}, "mean_difference": 0.0567, "mean_absolute_difference_as_percent_of_the_mean_size": 2.9, "mean_absolute_difference_in_changes_between_members_as_percent_of_their_mean_size": 30.0}, "PBEsol against r²SCAN+rVV10": {"on_each_member's_sign": {"agree": 3, "disagree": 0}, "on_each_pair's_order": {"agree": 0, "disagree": 1, "too_close_to_tell": 2}, "mean_difference": -0.487, "mean_absolute_difference_as_percent_of_the_mean_size": 24.7, "mean_absolute_difference_in_changes_between_members_as_percent_of_their_mean_size": 110.0}, "LDA against r²SCAN+rVV10": {"on_each_member's_sign": {"agree": 3, "disagree": 0}, "on_each_pair's_order": {"agree": 1, "disagree": 0, "too_close_to_tell": 2}, "mean_difference": -0.397, "mean_absolute_difference_as_percent_of_the_mean_size": 20.1, "mean_absolute_difference_in_changes_between_members_as_percent_of_their_mean_size": 70.0}, "HSE06 against r²SCAN+rVV10": {"on_each_member's_sign": {"agree": 3, "disagree": 0}, "on_each_pair's_order": {"agree": 2, "disagree": 0, "too_close_to_tell": 1}, "mean_difference": 1.3, "mean_absolute_difference_as_percent_of_the_mean_size": 66.0, "mean_absolute_difference_in_changes_between_members_as_percent_of_their_mean_size": 10.0}}}, {"quantity": "the barrier to uniform reversal by the layered hexagonal structure, in meV per formula unit", "methods_and_checks": ["DFT, from structures that the learned potential PET-MAD proposed. Each semilocal functional has its own relaxations, and any other method is a single point on those of r²SCAN+rVV10. A barrier is its top over the starting state, so it leaves out the larger climb from any lower structure on the way. Barriers have no measured values. The nearest checks against measurements follow, for r²SCAN+rVV10. The steepest slope of a uniform reversal's energy against its polarisation, in stress-free cells, against alloy films' coercive fields: 4.0 times as large on 9 values (mark 50%). This missed our marks. In clamped AlScN it's 6 times. Films switch by nuclei and moving walls. That slope's relative changes, against those of coercive fields: the changes are 39% off; 12 of 14 go the right way. This met our marks."], "members": [{"member": "n = 0 (Zn32Mg16O48)", "r²SCAN+rVV10": 51.2, "r²SCAN": 59.8, "PBEsol": 59.3, "LDA": 56.4, "HSE06": 70.0}, {"member": "n = 1 (Zn30Mg16Li2O47)", "r²SCAN+rVV10": 37.4, "r²SCAN": 45.7, "PBEsol": 45.7, "LDA": 41.5, "HSE06": 54.7}, {"member": "n = 2 (Zn28Mg16Li4O46)", "r²SCAN+rVV10": 37.4, "r²SCAN": 44.9, "PBEsol": 44.8, "LDA": 40.5, "HSE06": 53.0}], "agreement": {"margin": 2.0, "all methods": {"on_each_member's_sign": {"agree": 3, "disagree": 0}, "on_each_pair's_order": {"agree": 2, "disagree": 0, "too_close_to_tell": 1}}, "r²SCAN against r²SCAN+rVV10": {"on_each_member's_sign": {"agree": 3, "disagree": 0}, "on_each_pair's_order": {"agree": 2, "disagree": 0, "too_close_to_tell": 1}, "mean_difference": 8.13, "mean_absolute_difference_as_percent_of_the_mean_size": 19.4, "mean_absolute_difference_in_changes_between_members_as_percent_of_their_mean_size": 8.0}, "PBEsol against r²SCAN+rVV10": {"on_each_member's_sign": {"agree": 3, "disagree": 0}, "on_each_pair's_order": {"agree": 2, "disagree": 0, "too_close_to_tell": 1}, "mean_difference": 7.93, "mean_absolute_difference_as_percent_of_the_mean_size": 18.9, "mean_absolute_difference_in_changes_between_members_as_percent_of_their_mean_size": 6.5}, "LDA against r²SCAN+rVV10": {"on_each_member's_sign": {"agree": 3, "disagree": 0}, "on_each_pair's_order": {"agree": 2, "disagree": 0, "too_close_to_tell": 1}, "mean_difference": 4.13, "mean_absolute_difference_as_percent_of_the_mean_size": 9.8, "mean_absolute_difference_in_changes_between_members_as_percent_of_their_mean_size": 15.2}, "HSE06 against r²SCAN+rVV10": {"on_each_member's_sign": {"agree": 3, "disagree": 0}, "on_each_pair's_order": {"agree": 2, "disagree": 0, "too_close_to_tell": 1}, "mean_difference": 17.2, "mean_absolute_difference_as_percent_of_the_mean_size": 41.0, "mean_absolute_difference_in_changes_between_members_as_percent_of_their_mean_size": 23.2}}}, {"quantity": "the barrier on the lowest free path found, in meV per formula unit", "methods_and_checks": ["DFT, from structures that the learned potential PET-MAD proposed. Each semilocal functional has its own relaxations, and any other method is a single point on those of r²SCAN+rVV10. A barrier is its top over the starting state, so it leaves out the larger climb from any lower structure on the way. On a free path the rows of atoms needn't reverse in step, so its barrier depends on the cell's size. The main method is r²SCAN+rVV10. The other methods have only the saddle that is highest in the main one. Barriers have no measured values. The nearest checks against measurements follow, for r²SCAN+rVV10. The steepest slope of a uniform reversal's energy against its polarisation, in stress-free cells, against alloy films' coercive fields: 4.0 times as large on 9 values (mark 50%). This missed our marks. In clamped AlScN it's 6 times. Films switch by nuclei and moving walls. That slope's relative changes, against those of coercive fields: the changes are 39% off; 12 of 14 go the right way. This met our marks."], "members": [{"member": "n = 0 (Zn32Mg16O48)", "note": "Its rows are in step at its top.", "r²SCAN+rVV10": 51.1, "r²SCAN": 59.8, "PBEsol": 59.3, "LDA": 56.3, "HSE06": 70.0}, {"member": "n = 1 (Zn30Mg16Li2O47)", "note": "Its rows are in step at its top.", "r²SCAN+rVV10": 36.9, "r²SCAN": 45.1, "PBEsol": 45.2, "LDA": 40.9, "HSE06": 54.4}, {"member": "n = 2 (Zn28Mg16Li4O46)", "r²SCAN+rVV10": 36.0, "r²SCAN": 43.4, "PBEsol": 43.3, "LDA": 39.1, "HSE06": 51.7}], "agreement": {"margin": 2.0, "all methods": {"on_each_member's_sign": {"agree": 3, "disagree": 0}, "on_each_pair's_order": {"agree": 2, "disagree": 0, "too_close_to_tell": 1}}, "r²SCAN against r²SCAN+rVV10": {"on_each_member's_sign": {"agree": 3, "disagree": 0}, "on_each_pair's_order": {"agree": 2, "disagree": 0, "too_close_to_tell": 1}, "mean_difference": 8.1, "mean_absolute_difference_as_percent_of_the_mean_size": 19.6, "mean_absolute_difference_in_changes_between_members_as_percent_of_their_mean_size": 8.6}, "PBEsol against r²SCAN+rVV10": {"on_each_member's_sign": {"agree": 3, "disagree": 0}, "on_each_pair's_order": {"agree": 2, "disagree": 0, "too_close_to_tell": 1}, "mean_difference": 7.93, "mean_absolute_difference_as_percent_of_the_mean_size": 19.2, "mean_absolute_difference_in_changes_between_members_as_percent_of_their_mean_size": 6.6}, "LDA against r²SCAN+rVV10": {"on_each_member's_sign": {"agree": 3, "disagree": 0}, "on_each_pair's_order": {"agree": 2, "disagree": 0, "too_close_to_tell": 1}, "mean_difference": 4.1, "mean_absolute_difference_as_percent_of_the_mean_size": 9.9, "mean_absolute_difference_in_changes_between_members_as_percent_of_their_mean_size": 13.9}, "HSE06 against r²SCAN+rVV10": {"on_each_member's_sign": {"agree": 3, "disagree": 0}, "on_each_pair's_order": {"agree": 2, "disagree": 0, "too_close_to_tell": 1}, "mean_difference": 17.4, "mean_absolute_difference_as_percent_of_the_mean_size": 42.0, "mean_absolute_difference_in_changes_between_members_as_percent_of_their_mean_size": 21.2}}}, {"quantity": "the polarisation that reverses by the layered hexagonal structure, in μC/cm²", "methods_and_checks": ["DFT, from structures that the learned potential PET-MAD proposed. Each semilocal functional has its own relaxations, and any other method is a single point on those of r²SCAN+rVV10. The nearest checks against measurements follow, for r²SCAN+rVV10. The polarisation, against the remanent one of AlScN, AlBN, AlYN, AlGdN, GaScN and ZnMgO films: 7% off on 15 values (mark 10%); the changes are 37% off; 6 of 6 go the right way. This met our marks."], "members": [{"member": "n = 0 (Zn32Mg16O48)", "r²SCAN+rVV10": 82.5, "r²SCAN": 82.2, "PBEsol": 82.6, "LDA": 84.9}, {"member": "n = 1 (Zn30Mg16Li2O47)", "r²SCAN+rVV10": 78.4, "r²SCAN": 78.1, "PBEsol": 78.5, "LDA": 80.5}, {"member": "n = 2 (Zn28Mg16Li4O46)", "r²SCAN+rVV10": 73.9, "r²SCAN": 73.7, "PBEsol": 74.1, "LDA": 76.0}], "agreement": {"margin": 0.3, "all methods": {"on_each_member's_sign": {"agree": 3, "disagree": 0}, "on_each_pair's_order": {"agree": 3, "disagree": 0}}, "r²SCAN against r²SCAN+rVV10": {"on_each_member's_sign": {"agree": 3, "disagree": 0}, "on_each_pair's_order": {"agree": 3, "disagree": 0}, "mean_difference": -0.267, "mean_absolute_difference_as_percent_of_the_mean_size": 0.3, "mean_absolute_difference_in_changes_between_members_as_percent_of_their_mean_size": 1.2}, "PBEsol against r²SCAN+rVV10": {"on_each_member's_sign": {"agree": 3, "disagree": 0}, "on_each_pair's_order": {"agree": 3, "disagree": 0}, "mean_difference": 0.133, "mean_absolute_difference_as_percent_of_the_mean_size": 0.2, "mean_absolute_difference_in_changes_between_members_as_percent_of_their_mean_size": 1.2}, "LDA against r²SCAN+rVV10": {"on_each_member's_sign": {"agree": 3, "disagree": 0}, "on_each_pair's_order": {"agree": 3, "disagree": 0}, "mean_difference": 2.2, "mean_absolute_difference_as_percent_of_the_mean_size": 2.8, "mean_absolute_difference_in_changes_between_members_as_percent_of_their_mean_size": 3.5}}}]}